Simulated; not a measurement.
{"formula": "MgCd3Te4", "space_group": "I-42m", "property": "point defect", "of": {"defect": "Te vacancy"}, "method": {"name": "HSE06 supercell at one k-point, with the atoms held where r²SCAN+rVV10 left them after a search in PBEsol, and corrected for its size", "program": "VASP 6.6.1, with our DFT code for the band gap and the permittivities, and pydefect 0.10.1 for the correction", "known_error": "Seven anion vacancies' levels were 0.5 eV from measured ones on average."}, "notes": ["Charges from +2 to 0 were calculated, in a supercell of 48 atoms whose images lie 12.2 Å apart. There, at one mean-value k-point, away from Γ, VASP relaxed seven defect structures with PBEsol, and then, with r²SCAN+rVV10, the best at each charge that the defect held. A relaxation stops, often at its first step in the second functional, once it is predicted to gain under 4 meV more in the first or 8 meV in the second, and that gain is counted. One that runs out of steps may have up to 50 meV left. The size correction (after Kumagai and Oba) uses a static permittivity of 9.5.", "The remaining notes are on the crystal's structure and ground state.", "The gap in r²SCAN+rVV10 is typically 20 to 30% too narrow, by our tests.", "With spin–orbit coupling a gap in r²SCAN+rVV10 is usually too narrow, so it needn't be nearer the real one than the gap without."], "caution": "Some of these results are doubtful; see the notes after them.", "values": {"host_band_gap_eV": 2.01, "stable_charges": null, "transition_levels": [{"charges": "+2/0", "above_valence_band_eV": 1.12, "below_conduction_band_eV": 0.89}]}, "structure": {"cell": {"a": 6.497, "c": 12.993}, "sites": [["Mg", "2a", 0, 0, 0], ["Cd", "2b", 0, 0, 0.5], ["Cd", "4d", 0, 0.5, 0.25], ["Te", "8i", 0.2472, 0.2472, 0.1237]], "relaxed_in": "r²SCAN+rVV10", "starting_structure": "a calculated one from the Alexandria database"}, "ground_state": {"method": "r²SCAN+rVV10", "program": "our DFT code", "energy_above_hull_meV_per_atom": 2, "magnetic_order": "none"}, "notes_on_the_results": {"notes": ["VASP then ran HSE06 on four of the defect's structures and on the perfect cell, with the atoms held. Those are the states that were stable in r²SCAN or might become so, and the hybrid hasn't tested any other charge. The valence-band top is the perfect cell's highest level, moved by r²SCAN's step from its k-point to the true top, and the gap of 2.0 eV is HSE06's by our DFT code. These values leave out spin–orbit coupling, which narrows the ground state's gap by 0.26 eV.", "The study in r²SCAN has these doubts. A separate search, for the crystal's doping limits, found this defect lower, with a formation energy at the valence-band top of 5.58 eV at a charge of −2. So which charges are stable isn't settled, nor is any level or energy that this undercuts. The hybrid ran only on its structures, so a level beside a charge of −2 isn't settled here either.", "As the Fermi level rises through the gap, the defect's charge seems to go from +2 to 0. (+2/0) lies 1.12 eV above the valence-band top and 0.89 eV below the conduction-band bottom. It takes more than one electron at once (negative U), and there the charge +1 lies 0.50 eV higher. No negative state was found to be stable in the gap.", "Counting from the valence-band top, the study from r²SCAN+rVV10's energies, in the same gap, has (+2/0) at 0.91 eV.", "At a charge of +2, its nearest Mg (at first 2.78 Å away) moves about 0.65 Å outwards, and its 3 nearest Cd (at first 2.82 Å away) move about 0.7 Å outwards. At a charge of 0, its nearest Mg (at first 2.78 Å away) moves about 0.35 Å outwards, and its 3 nearest Cd (at first 2.82 Å away) move by up to 0.6 Å outwards and 0.8 Å inwards.", "No run was made at a negative charge, since the search stops where PBEsol shows no level of the defect's own for more electrons, so such a state isn't ruled out."]}, "run_times": {"this_property": ["Our DFT code, r²SCAN single point, 2 runs (8 atoms): 9 s (32 k-points) and 12 s (147 k-points) on 4 vCPUs (AMD EPYC).", "Our DFT code, r²SCAN single point with band energies, 3 runs (8 atoms): from 8 s (32 k-points, bands at 10 k-points) to 14 s (32 k-points, bands at 39 k-points) on 4 vCPUs (AMD EPYC), summing to 33 s.", "Our DFT code, HSE06 single point with band energies (8 atoms, 32 k-points, bands at 1 k-point): 45 s on 16 vCPUs (AMD EPYC).", "Our DFT code, r²SCAN DFPT Γ-point phonons, permittivity and Born charges with their ground state (8 atoms, 75 k-points, 7×7×7 k-mesh for the density and further k-points of its own for the field's response): 57 s on 16 vCPUs (AMD EPYC).", "pydefect, finite-size charge corrections, 12 runs: 2 to 3 s each on 4 vCPUs, summing to 25 s.", "Its runs, timed or not, include those on the perfect crystal, and the semilocal search for the defect's structures."]}}